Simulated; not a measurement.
{"formula": "Sc5ZrRu6", "space_group": "Immm", "property": "Mössbauer parameters", "of": {"nucleus": "99Ru"}, "method": {"name": "r²SCAN", "program": "dft", "known_error": "In our tests its isomer shifts missed 11 measured ones by 0.06 mm/s on average, of a range of 1.9."}, "notes": ["The parameters are for atoms at rest. Velocities are for the γ ray of 89.4 keV. The coupling is eQVzz, for the excited level's tabulated quadrupole moment Q of +231 mb (Stone, IAEA, INDC(NDS)-0833, 2021). A site's number counts its element's sites in the structure's order.", "The isomer shift is against Ru metal, from the density at the nucleus by a straight line that is fitted to the measured shifts of 11 sites. Four of those are complex ions, which we calculated in salts of our own choice. We haven't compared this nucleus's calculated couplings with measured ones.", "Where the asymmetry is near 1, the signs and Vzz's axis say little."], "values": {"sites": {"Ru1": {"isomer_shift_mm_per_s": -0.1, "quadrupole_coupling_mm_per_s": 0.09, "Vzz_1e21_V_per_m2": 1.13, "asymmetry": 0.85, "Vzz_axis": "along a"}, "Ru2": {"isomer_shift_mm_per_s": -0.11, "quadrupole_coupling_mm_per_s": 0.1, "Vzz_1e21_V_per_m2": 1.34, "asymmetry": 0.07, "Vzz_axis": "along its bonds to Sc and Zr"}}, "mean_isomer_shift_mm_per_s": -0.11}, "structure": {"cell": {"a": 4.53, "b": 6.411, "c": 13.582}, "sites": [["Sc", "2a", 0, 0, 0], ["Sc", "4i", 0, 0, 0.3309], ["Sc", "4j", 0.5, 0, 0.1661], ["Zr", "2d", 0.5, 0, 0.5], ["Ru", "4h", 0, 0.2472, 0.5], ["Ru", "8l", 0, 0.2516, 0.1656]], "relaxed_in": "r²SCAN", "starting_structure": "a calculated one from the Alexandria database"}, "ground_state": {"method": "r²SCAN", "program": "dft", "energy_above_hull_meV_per_atom": 0, "magnetic_order": "none"}, "notes_on_the_results": {"notes": ["At Ru2, a coarser mesh of k-points changes the quadrupole coupling by 0.01 mm/s.", "By Löwdin's projections, Ru1's d orbitals hold 7.57 electrons, and dxy + dx²−y² − (dxz + dyz)/2 − dz² is +0.04, with z along the axis of Vzz; Ru2's d orbitals hold 7.60 electrons, and dxy + dx²−y² − (dxz + dyz)/2 − dz² is +0.04, with z along the axis of Vzz. These counts move charge from anions to cations, so they compare only between sites with like neighbours, and to about 0.03 electron. A positive imbalance makes Vzz more positive, but uneven p orbitals, which aren't counted, often outweigh it."]}, "run_times": {"this_property": ["r²SCAN single point with electric field gradients, 2 runs (12 atoms): 10 s (480 k-points) and 17 s (960 k-points) on 16 vCPUs (AMD EPYC).", "r²SCAN single point (12 atoms, 480 k-points): 15 s on 16 vCPUs (AMD EPYC).", "Together these used 11 vCPU-minutes."]}}